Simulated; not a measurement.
{"formula": "HfZrPd4In2", "space_group": "P-6m2", "property": "electric field gradients and quadrupole couplings", "method": {"name": "r²SCAN", "program": "our DFT code", "known_error": "In our tests on 74 crystals, 83 quadrupole couplings of various elements lay typically 10% from the measured ones, and within 25% four times in five, though small ones can be far off."}, "notes": ["The gradients are for atoms at rest. Vzz is the tensor's principal value of largest size. A coupling is the size of eQVzz/h, for the isotope's tabulated quadrupole moment Q (Stone, IAEA, INDC(NDS)-0833, 2021). A site's number counts its element's sites in the structure's order.", "Spin–orbit coupling is left out, which can move the gradients at and beside Hf and In. In our tests it moved some heavy elements' by next to nothing, and Bi's in Bi₂Se₃ by over half."], "caution": "Some of these results are doubtful; see the notes after them.", "values": {"sites": {"Hf": {"Vzz_1e21_V_per_m2": -17.6, "asymmetry": 0.0, "isotope": "177Hf", "quadrupole_coupling_size_MHz": 1433, "highest_NQR_line_MHz": 307}, "Zr": {"Vzz_1e21_V_per_m2": -7.03, "asymmetry": 0.0, "isotope": "91Zr", "quadrupole_coupling_size_MHz": 29.9, "highest_NQR_line_MHz": 8.97}, "Pd1": {"Vzz_1e21_V_per_m2": -3.49, "asymmetry": 0.0, "isotope": "105Pd", "quadrupole_coupling_size_MHz": 55.8, "highest_NQR_line_MHz": 16.7}, "Pd2": {"Vzz_1e21_V_per_m2": -4.44, "asymmetry": 0.0, "isotope": "105Pd", "quadrupole_coupling_size_MHz": 70.8, "highest_NQR_line_MHz": 21.2}, "In": {"Vzz_1e21_V_per_m2": 20.8, "asymmetry": 0.0, "Vzz_axis": "along c", "isotope": "115In", "quadrupole_coupling_size_MHz": 389, "highest_NQR_line_MHz": 64.8}}}, "structure": {"cell": {"a": 4.483, "c": 8.48}, "sites": [["Hf", "1a", 0, 0, 0], ["Zr", "1d", "1/3", "2/3", 0.5], ["Pd", "2g", 0, 0, 0.3377], ["Pd", "2h", "1/3", "2/3", 0.16], ["In", "2i", "2/3", "1/3", 0.25]], "relaxed_in": "r²SCAN", "starting_structure": "a calculated one from the Open Quantum Materials Database"}, "ground_state": {"method": "r²SCAN", "program": "our DFT code", "energy_above_hull_meV_per_atom": 65, "magnetic_order": "none"}, "notes_on_the_results": {"notes": ["By Löwdin's projections, In's p orbital along the axis of Vzz holds 0.69 electrons, and the two across it 0.89 each on average. These counts move charge from anions to cations, so they compare only between sites with like neighbours, and to about 0.03 electron. In our tests such counts followed large changes of a gradient, but not always those of about 10%.", "The gradient at Pd1 and Pd2 is what is left of large parts that cancel. In our repeats of gradients over 0.3 × 10²¹ V/m² that passed our other checks, our DFT code's and VASP's sizes differed by over a quarter at 3 of 36 sites of Pd and 12 of 55 of Pt.", "At Hf, Zr, Pd1 and Pd2, a coarser mesh of k-points may change the gradient by up to a quarter, or by 0.04 × 10²¹ V/m² where it is small."]}, "run_times": {"this_property": ["Our DFT code, r²SCAN single point with electric field gradients (8 atoms, 3,240 k-points): 22 s on 16 vCPUs (AMD EPYC).", "Our DFT code, r²SCAN single point with electric field gradients (8 atoms, 1,568 k-points): 66 s on 4 vCPUs (Intel Xeon).", "Our DFT code, r²SCAN single point (8 atoms, 726 k-points): 54 s on 4 vCPUs (Intel Xeon).", "Together these used 14 vCPU-minutes."]}}